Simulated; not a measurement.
{"material": "amorphous Sn₇₃Zn₂₇ oxide", "nominal_atomic_percent": {"O": 63.37, "Sn": 26.74, "Zn": 9.89}, "how_its_cells_were_made": "The learned potential PET-MAD-S 1.6 cooled 6 melts of about 101 atoms (starting temperature 3300 to 3800 K) at 73 to 85 K/ps, with its pressure corrected to DFT's, to 45% of their starting temperature, and then to 300 K in a few ps. VASP, in r²SCAN+rVV10 without spin, then relaxed each glass's atoms and volume at 0 K. Springs kept the hot anions from pairing. So fast a quench leaves more disorder than a real glass has, and the composition may really crystallise or unmix.", "cell": "Number 6 of 6. One cell's values scatter about the glass's.", "atoms_in_the_cell": {"O": 64, "Sn": 27, "Zn": 10}, "structure": {"method": "A learned potential's quench, last relaxed in r²SCAN+rVV10 by our DFT code.", "cubic_cell_side_angstrom": 10.789, "positions_angstrom": {"O": [[6.48, 10.76, 0.66], [6.01, 9.17, 5.95], [7.45, 1.18, 6.25], [5.28, 6.2, 9.77], [9.06, 4.64, 5.03], [4.98, 0.55, 8.2], [4.68, 4.67, 1.34], [7.33, 3.75, 7.84], [9.45, 0.93, 0.84], [3.52, 4.72, 4.11], [9.54, 3.99, 2.06], [3.67, 7.82, 5.48], [7.16, 5.14, 2.54], [4.29, 3.16, 6.76], [3.56, 8.32, 0.35], [7.36, 7.07, 7.58], [1.03, 2.03, 10.29], [7.21, 7.87, 3.62], [1.85, 7.97, 2.91], [1.19, 6.8, 5.38], [6.38, 7.66, 0.73], [8.38, 1.95, 3.37], [3.18, 10.16, 6.22], [2.45, 1.77, 5.11], [4.8, 9.48, 2.71], [10.57, 10.79, 8.44], [7.91, 0.7, 8.73], [8.54, 9.74, 6.83], [8.65, 9.23, 1.55], [9.28, 7.61, 5.39], [1.12, 4.15, 1.35], [8.06, 5.59, 10.15], [4.97, 0.73, 5.12], [3.23, 2.25, 1.52], [8.83, 8.29, 9.46], [0.76, 4.03, 4.57], [2.62, 10.64, 3.32], [0.83, 9.42, 5.61], [2.54, 9.44, 8.68], [7.33, 10.43, 3.63], [4.6, 6.77, 2.85], [0.96, 9.88, 0.42], [0.17, 7.12, 0.35], [1.68, 4.42, 7.06], [0.29, 4.76, 9.47], [0.4, 7.93, 8.01], [3.16, 3.61, 9.41], [2.78, 5.86, 10.6], [10.53, 9.95, 3.43], [0.36, 1.8, 2.89], [9.97, 6.65, 3.09], [6.12, 3.36, 4.61], [10.07, 2.89, 7.79], [4.9, 5.65, 7.07], [10.29, 1.43, 5.45], [3.52, 0.08, 0.13], [2.12, 1.44, 8.0], [5.37, 1.72, 2.78], [6.44, 5.8, 5.09], [2.61, 6.82, 8.16], [8.95, 3.1, 10.39], [5.99, 8.99, 8.92], [6.32, 2.6, 0.14], [9.71, 5.81, 7.49]], "Sn": [[1.21, 3.15, 8.55], [2.58, 9.46, 1.64], [3.86, 5.35, 8.66], [0.97, 0.42, 4.46], [9.23, 7.9, 7.49], [1.44, 0.11, 9.51], [2.91, 3.97, 0.65], [5.35, 4.92, 3.37], [6.08, 4.15, 6.44], [4.39, 9.59, 4.68], [4.57, 6.7, 0.85], [10.61, 2.58, 1.02], [6.71, 1.44, 4.31], [0.17, 8.11, 4.11], [7.05, 7.32, 9.59], [3.75, 1.23, 6.78], [8.96, 4.4, 8.78], [0.09, 5.23, 5.99], [9.35, 0.98, 7.22], [8.19, 6.2, 3.98], [4.95, 1.32, 0.89], [1.08, 6.65, 9.5], [6.76, 9.12, 2.07], [7.82, 1.32, 10.58], [9.9, 3.06, 3.96], [2.14, 8.48, 6.88], [6.6, 10.4, 7.55]], "Zn": [[4.29, 9.56, 9.6], [7.87, 9.15, 5.0], [2.64, 3.73, 5.46], [5.77, 7.26, 6.34], [9.94, 8.8, 0.26], [9.09, 0.1, 2.59], [7.75, 4.33, 0.89], [2.94, 6.65, 4.03], [10.7, 5.67, 1.61], [3.54, 1.73, 3.46]]}}, "density": {"method": "The volume that VASP's r²SCAN+rVV10 gave after the learned potential's quench.", "known_error": "It was 4% from the measured density (root mean square) in 45 oxide glasses and dense films.", "g_per_cm3": 6.46}, "thermal_conductivity": {"method": "Calculated by the harmonic theory of Allen and Feldman, in r²SCAN+rVV10 without spin, by our plane-wave PAW DFT code. That relaxed the cell's atoms again at its volume, to 0.003 eV/Å, and found its force constants by perturbation theory, at 500 eV and Γ. They were interpolated to 4×4×4 wavevectors, with the long-ranged forces of the Born charges. A mode's diffusivity sums its couplings to the others by the heat flux, and we gave that sum's delta function a Gaussian's standard deviation of 1 meV, which is four spacings of the lower half of the modes. The modes have Bose–Einstein statistics, and the structure is frozen at every temperature. Anharmonicity, the long free paths of sound waves, any electrons' heat and a film's interfaces are left out.", "known_error": "It usually reads low, and it failed its check on films. For about 55 bulk oxide glasses at room temperature, it gave a median 0.8 of the measured value, and 0.65 to 1.1 for eight in ten. About a quarter of those were measured as diffusivities, which we multiplied by our own heat capacities. For 19 oxide and nitride films the median was 0.8 too, but that range was 0.5 to 1.6, and it predicted the changes between one laboratory's films no better than assuming none. In–Zn and In–Ga–Zn oxides read 0.45 to 0.75, and no oxide of Hf or Zr could be checked. Other temperatures are nearly unchecked, and the cold values can be much lower still, as Si₃N₄'s was at 100 K.", "at_300_k_w_per_m_k": 0.831, "along_x_y_and_z_at_300_k_w_per_m_k": [0.833, 0.834, 0.825], "by_temperature_w_per_m_k": {"100 K": 0.456, "150 K": 0.606, "200 K": 0.709, "250 K": 0.781, "300 K": 0.831, "400 K": 0.892, "500 K": 0.926, "600 K": 0.946}}, "dielectric_response": {"method": "Perturbation theory in r²SCAN+rVV10 by our DFT code, on a shifted 2×2×2 mesh, with the ions' part from the harmonic modes at Γ. One soft mode can dominate that part in a cell.", "known_error": "These weren't themselves checked against measurements. In 356 oxide cells both constants were a median 2% above those of a method in VASP, whose static constant erred by about 25% against measured oxides. That one was 1.6 to 1.8 times too high for five of nine films with much La or Zr, and only 0.4 to 0.6 of the four highest measured constants, those of Nb₂O₅, SrTa₂O₆, LaLuO₃ and a bismuth borate.", "electronic_dielectric_constant": 4.31, "static_dielectric_constant": 14.2, "mean_born_charges_e": {"O": -2.07, "Sn": 4.08, "Zn": 2.25}}, "run_times": ["r²SCAN+rVV10 relaxation, perturbation theory with a field and Allen–Feldman sums in our DFT code (101 atoms): 628 s on 16 vCPUs (AMD EPYC)."]}